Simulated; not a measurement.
{"formula": "ZnB12O14(OH)10", "space_group": "P2_1/c", "property": "the gap in a hybrid whose exact exchange follows the crystal's screening at every distance", "method": {"name": "a range-separated dielectric-dependent hybrid, starting from the crystal as relaxed in r²SCAN+rVV10", "program": "dft", "run_in": "DD-RSH-CAM with spin–orbit coupling", "in_general": "DD-RSH-CAM (Chen et al., 2018, Phys. Rev. Materials 2, 073803) has full exact exchange at short range, and at long range a share 1/ε∞, by r²SCAN. Elements beyond Ni bring spin–orbit coupling, except beside some lanthanides. Zero-point motion is omitted. On 37 semiconductors without O or Cu, at measured cells, its mean error was 0.16 eV, and plain HSE06's 0.22. Many oxides' gaps are 0.5 to 1 eV too wide. The DFT code gives the permittivity, the screening and the levels. Our own scripts fit the range, and find the band edges, taking levels between the k-mesh's points from a like hybrid of shorter range.", "caveats": ["DD-RSH-CAM tends to overestimate gaps over 10 eV. In our tests four that it put at 13.7 to 23.7 eV were 0.6 to 2.1 eV too wide, with zero-point motion allowed for."]}, "notes": ["DD-RSH-CAM tends to overestimate gaps over 10 eV. In our tests four that it put at 13.7 to 23.7 eV were 0.6 to 2.1 eV too wide, with zero-point motion allowed for."], "values": {"band_gap_by_DD-RSH-CAM_in_eV": 11.09, "excess_of_the_least_direct_gap_over_the_band_gap_by_DD-RSH-CAM_in_eV": 0.03, "electronic_permittivity_by_r²SCAN": 2.45, "inverse_range_of_the_screening_in_Å⁻¹": 1.41}, "structure": {"cell": {"a": 11.416, "b": 8.519, "c": 8.615, "beta": 102.65}, "sites": [["Zn", "2a", 0, 0, 0], ["H", "4e", 0.1827, 0.117, 0.3492], ["H", "4e", 0.2093, 0.6421, 0.5066], ["H", "4e", 0.2659, 0.5925, 0.0693], ["H", "4e", 0.3235, 0.2252, 0.7043], ["H", "4e", 0.41, 0.0988, 0.9317], ["B", "4e", 0.0201, 0.247, 0.7511], ["B", "4e", 0.0861, 0.5184, 0.2037], ["B", "4e", 0.1471, 0.2039, 0.557], ["B", "4e", 0.2825, 0.0396, 0.14], ["B", "4e", 0.3512, 0.6011, 0.897], ["B", "4e", 0.4745, 0.5987, 0.7077], ["O", "4e", 0.0106, 0.0775, 0.7678], ["O", "4e", 0.0495, 0.2133, 0.1], ["O", "4e", 0.0842, 0.6762, 0.222], ["O", "4e", 0.1309, 0.202, 0.3812], ["O", "4e", 0.1606, 0.455, 0.116], ["O", "4e", 0.1864, 0.5353, 0.5252], ["O", "4e", 0.2653, 0.2142, 0.1194], ["O", "4e", 0.2751, 0.0033, 0.3042], ["O", "4e", 0.3293, 0.6539, 0.0373], ["O", "4e", 0.3985, 0.0006, 0.1103], ["O", "4e", 0.4196, 0.1422, 0.8295], ["O", "4e", 0.4514, 0.8464, 0.3483]], "relaxed_in": "r²SCAN+rVV10", "starting_structure": "a measured one from the Crystallography Open Database"}, "notes_on_the_results": {"notes": ["The DFT code calculated the crystal as relaxed in r²SCAN+rVV10, with no atom moved, and made its orbitals self-consistent in the dielectric-dependent hybrid DD-RSH-CAM. Here its share of exact exchange falls from 100% at short range to 40.9% at long range, and the rest is PBE's. The share is half way down when two electrons are 0.34 Å apart.", "The share at long range is the inverse of the electronic permittivity, which by perturbation theory in r²SCAN is 2.45, the mean of the principal values 2.36, 2.43 and 2.55.", "The inverse range, μ = 1.41 Å⁻¹, is fitted to the screening, as calculated at 1850 wavevectors in the random-phase approximation on r²SCAN's bands.", "Band gap in DD-RSH-CAM, with spin–orbit coupling: 11.09 eV, indirect, from the zone-boundary point k = (0, 0.5, 0.5) to Γ. The least direct gap is 11.12 eV, at Γ. Without the coupling the band gap is the same. The change that the coupling makes was found on a coarser k-mesh. Here k is in the reciprocal axes of the conventional cell."]}, "run_times": {"this_calculation": ["r²SCAN DFPT permittivity and Born charges with their ground state (94 atoms, 12 k-points, further k-points of its own for the field's response): 50 s on 16 vCPUs (AMD EPYC).", "RPA@r²SCAN dielectric matrix at one q-point with its ground state (94 atoms, 1 k-point, 3,410 empty bands, 100 eV screening cutoff): 3.3 min on 16 vCPUs (AMD EPYC).", "DD-RSH-CAM single point, 2 runs (94 atoms): 2.4 min (6 k-points) and 2.9 min (8 k-points) on 32 vCPUs (AMD EPYC).", "DD-RSH-CAM's screened stand-in single point with band energies, 2 runs (94 atoms): 4.7 min (8 k-points, bands at 4 k-points) and 6.9 min (6 k-points, bands at 6 k-points) on 32 vCPUs (AMD EPYC).", "r²SCAN+SOC single point with band energies (94 atoms, 12 k-points, with a search for the band edges over many further k-points): 88 s on 16 vCPUs (Intel Xeon).", "DD-RSH-CAM+SOC single point (94 atoms, 6 k-points): 97 min on 32 vCPUs (AMD EPYC).", "DD-RSH-CAM's screened stand-in+SOC single point with band energies (94 atoms, 6 k-points, bands at 2 k-points): 23 min on 32 vCPUs (AMD EPYC).", "Together these used 75 vCPU-hours."]}}